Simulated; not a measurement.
{"formula": "Tl3MnV2F9", "space_group": "P-3m1", "property": "relaxed structure and formation energy", "method": {"name": "r²SCAN+U (U = 1.7 eV on Mn and 1 eV on V)", "program": "our DFT code", "known_error": "On oxides and halides with a U in our tests, it missed measured formation enthalpies by 0.03 eV per atom and volumes by 1% on average. Its competing phases and elements may have used any of our builds. Put on one zero, their energies agreed within 0.13 meV per atom in nine of ten, but about one magnetic run in fifty ended in another state."}, "notes": ["A learned potential took the relaxation's first steps, and DFT finished it. No distortion of lower symmetry was looked for, except any that an order of spins or orbitals brings, so the crystal may be unstable against one.", "The values with spin–orbit coupling rest on a further run, with no atom moved and the spins started along c. All the others leave it out. In our tests on six compounds, our DFT code and VASP differed by 0.01 eV per atom on average in the coupling's effect on the formation energy.", "The hull is built from a list of measured and predicted phases of these elements, in the same method. Most of those were relaxed by a learned potential and then loosely by DFT, which in a few left the potential's cell as it was.", "The energies of the metals with a U, and of O₂, F₂ and Cl₂, each have a shift that is fitted to measured formation enthalpies.", "In our tests on fluorides of Cr and Co, the method favoured the metal's higher valence by about 0.2 eV per metal atom, which bears on the energy above the hull.", "A label such as Tl1 counts that element's sites, in the structure's order.", "The formation energy is relative to hcp Tl, Mn's fitted energy, V's fitted energy and F₂'s fitted energy.", "Our list of phases has no other structure of this formula, so none was compared.", "In our tests on five chlorides and bromides, the gap in r²SCAN with a U was up to 1.5 eV too narrow. We have tested no fluoride, whose gap may be several eV too narrow.", "With spin–orbit coupling a gap in r²SCAN+U is usually too narrow, so it needn't be nearer the real one than the gap without.", "r²SCAN+U can choose the wrong magnetic order, or give one to a crystal that really has none."], "caution": "Some of these results are doubtful; see the notes after them.", "values": {"formation_energy_eV_per_atom": -2.599, "energy_above_hull_meV_per_atom": 1, "band_gap_eV": 1.45, "gap_is_direct": true, "least_direct_gap_eV": 1.45, "density_g_per_cm3": 6.99, "volume_Å3_per_atom": 14.91, "magnetic_order": "ferrimagnetic", "kind_of_order_is_decided_in_this_method": false, "net_moment_μB_per_formula_unit": 5.0, "formation_energy_with_spin_orbit_eV_per_atom": -2.559, "band_gap_with_spin_orbit_eV": 1.25, "dimensions_of_bonding": 3, "is_polar": false, "nearest_neighbours_Å": {"V–F": 2.09, "Mn–F": 2.12, "Tl–F": 2.97}, "neighbours": {"Tl1": "12 F (6 at 2.97 and 6 at 2.98 Å) [TlF₁₂ cuboctahedron]", "Tl2": "12 F (3 at 2.97, 6 at 2.98 and 3 at 2.99 Å) [TlF₁₂ cuboctahedron]", "Mn": "6 F at 2.12 Å [MnF₆ octahedron]", "V": "6 F (3 at 2.09 and 3 at 2.10 Å) [VF₆ octahedron]", "F1": "2 V at 2.10 Å (180° apart) and 4 Tl (2 at 2.97 and 2 at 2.98 Å)", "F2": "1 V at 2.09 Å, 1 Mn at 2.12 Å (V–F–Mn 180°) and 4 Tl (1 at 2.97, 2 at 2.98 and 1 at 2.99 Å)"}, "shortest_distances_of_other_pairs_Å": {"Tl–V": 3.62, "Tl–Mn": 3.64}, "lowest_mixture_of_other_formulas": [{"formula": "TlVF3", "space_group": "Pm-3m", "share_of_atoms": 0.667, "formation_energy_eV_per_atom": -2.61, "structure_is_by_analogy": true}, {"formula": "TlMnF3", "space_group": "Pm-3m", "share_of_atoms": 0.333, "formation_energy_eV_per_atom": -2.581, "structure_is_from": "the Materials Project"}], "energy_above_that_mixture_meV_per_atom": 1}, "structure": {"cell": {"a": 5.951, "c": 7.289}, "sites": [["Tl", "1a", 0, 0, 0], ["Tl", "2d", "1/3", "2/3", 0.3316], ["Mn", "1b", 0, 0, 0.5], ["V", "2d", "1/3", "2/3", 0.835], ["F", "3e", 0.5, 0, 0], ["F", "6i", 0.1678, 0.8322, 0.6686]], "relaxed_in": "r²SCAN+U (U = 1.7 eV on Mn and 1 eV on V)", "before_relaxation": {"source": "a calculated one from the Alexandria database", "space_group": "P-3m1", "cell": {"a": 6.062, "c": 7.431}, "sites": [["Tl", "1a", 0, 0, 0], ["Tl", "2d", "1/3", "2/3", 0.3316], ["Mn", "1b", 0, 0, 0.5], ["V", "2d", "1/3", "2/3", 0.8338], ["F", "3e", 0.5, 0, 0], ["F", "6i", 0.1672, 0.8328, 0.6675]]}}, "notes_on_the_results": {"notes": ["Through its 12 F, Tl1 shares faces with 6 Tl, 2 Mn and 6 V, and corners with 12 Tl. Through its 12 F, Tl2 shares faces with 6 Tl, 3 Mn and 5 V, and corners with 12 Tl. Through its 6 F, Mn shares faces with 8 Tl, and corners with 6 V. Through its 6 F, V shares faces with 8 Tl, and corners with 3 Mn and 3 V (V–F–V 180°).", "The magnetic order is undecided, since the lowest states are too close to rank with confidence.", "In rougher runs, whose k-points may differ, another magnetic order lies only 0.2 meV per Mn or V atom above the one that is given, and has a gap in r²SCAN+U that is about 0.3 eV narrower.", "Occupations of the d shells' natural orbitals, out of 1 for each spin, with U = 1.7 eV on Mn and 1 eV on V: Mn, majority 1.00 × 3, 0.99 × 2 and minority 0.07 × 2, 0.03 × 3; V, majority 0.99 × 3, 0.11 × 2 and minority 0.09 × 2, 0.03 × 3.", "The band gap is direct, at L. Both edges of the gap belong to the majority spin. The valence bands are as high at M, to within 0.01 eV."]}, "run_times": {"relaxation_and_ground_state": ["The learned potential PET-OMat, first guess at the structure, which DFT may not use (15 atoms): 9 s on 4 vCPUs (AMD EPYC).", "Our DFT code, r²SCAN+U single point, 9 runs (spin-polarised): from 6 s (15 atoms, 36 k-points, light settings) to 28 s (30 atoms, 18 k-points, light settings) on 4 vCPUs, summing to 2.2 min.", "Our DFT code, r²SCAN+U single point, 2 runs (30 atoms, 24 k-points, spin-polarised, light settings): 8 to 14 s each on 16 vCPUs (Intel Xeon).", "Our DFT code, r²SCAN+U relaxation (15 atoms, 36 k-points, spin-polarised, 6 steps): 33 s on 4 vCPUs (Intel Xeon).", "Our DFT code, r²SCAN+U relaxation, 4 runs (spin-polarised): from 15 s (15 atoms, 240 k-points, 2 steps) to 43 s (30 atoms, 144 k-points, 4 steps) on 16 vCPUs (Intel Xeon), summing to 1.9 min.", "Our DFT code, r²SCAN+U single point with band energies, 2 runs (15 atoms, 288 k-points, spin-polarised): 23 s (bands at 13 k-points) and 35 s (bands at 38 k-points) on 16 vCPUs (Intel Xeon).", "Our DFT code, r²SCAN+U single point with band energies (15 atoms, 36 k-points, bands at 9 k-points, spin-polarised): 28 s on 4 vCPUs (Intel Xeon).", "Our DFT code, r²SCAN+U+SOC single point with band energies, 2 runs (15 atoms, 36 k-points): 23 s (bands at 9 k-points) and 30 s (with a search for the band edges over many further k-points) on 16 vCPUs (Intel Xeon).", "Together these used 79 vCPU-minutes."]}}